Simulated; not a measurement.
{"formula": "Mg2InSb2", "space_group": "P-3m1", "property": "optical response and colour of a metal", "method": {"name": "r²SCAN+rVV10", "program": "dft", "known_error": "In our tests on 21 metals, its reflectance near 633 nm missed the measured one by 4 percentage points in the median, but by 19 to 28 in copper, TiN and AuAl₂, and in an earlier test by 38 in VN."}, "notes": ["The spectrum is that of independent particles, without local fields or spin–orbit coupling. The free electrons' damping isn't calculated, but taken as 0.1 eV. The transitions between bands are smeared by 0.1 eV, and their lifetimes, which would smooth peaks and dips, are left out.", "A reflectance is a flat surface's at normal incidence, and the colour is that of its mirror reflection in daylight. They and ε are means over polarisations. The film is free-standing and has that mean ε, and the sunlight is AM1.5G. The sphere is far smaller than the wavelength, and a value for a range is a mean over photon energy. The dip is the lowest clear local minimum from 390 to 750 nm, and its place is only rough.", "The lowest plasmon is taken as the first energy at which ε₁ rises through zero with an ε₂ under 2, or under 5 if that zero is sharp. The strongest peak of energy loss can lie far higher. Over 8 eV ε₁ often grazes zero, so the plasmon can be many eV wide, and another zero could have counted. Its energy hasn't been tested against measurement."], "structure": {"cell": {"a": 4.615, "c": 7.484}, "sites": [["Mg", "2d", "1/3", "2/3", 0.3716], ["In", "1a", 0, 0, 0], ["Sb", "2d", "1/3", "2/3", 0.7623]], "relaxed_in": "r²SCAN+rVV10", "starting_structure": "a calculated one from the Alexandria database"}, "values": {"unscreened_plasma_energy_of_free_electrons_eV": 3.65, "least_unscreened_plasma_energy_over_polarisations_eV": 3.34, "polarisation_of_plasmon_and_onset": "across c", "lowest_plasmon_eV": 13.15, "interband_onset_eV": 0.57, "reflectance_percent": {"450 nm": 56, "550 nm": 49, "633 nm": 40, "650 nm": 39}, "permittivity_at_633_nm": {"ε1": 14, "ε2": 11}, "dip_in_reflectance": {"wavelength_nm": 700, "reflectance_percent": 36}, "interband_ε2": {"0.5 eV": 0.93, "0.75 eV": 3.8, "1 eV": 11, "1.25 eV": 17, "1.5 eV": 15, "2 eV": 11, "3 eV": 22, "5 eV": 7.8}, "colour_CIELAB": {"L*": 74, "a*": -3, "b*": -7, "C*": 8}, "sunlight_absorbed_by_an_opaque_piece_percent": 53, "daylight_through_a_10_nm_film_percent": 23, "width_of_hyperbolic_range_eV": 0.0, "absorption_of_a_small_sphere_in_water_um2_per_um3": {"400 to 700 nm": 8.6, "700 to 1350 nm": 5.6}, "mean_interband_ε2_from_800_to_2500_nm": 11}, "ground_state": {"method": "r²SCAN+rVV10", "program": "dft", "energy_above_hull_meV_per_atom": 94, "magnetic_order": "none"}, "notes_on_the_results": {"notes": ["The free electrons' plasma energy is 3.65 eV (3.8 across c and 3.3 along c). The plasmon is given for light polarised across c, where the crystal conducts best. That polarisation's ε₁ first rises through zero at 0.76 eV, but with an ε₂ of 6.8 that is too damped to count as a plasmon. The lowest zero that is sharp, or has little loss, is the plasmon at 13.15 eV.", "Up to 8 eV, the mean ε₂ of the transitions between bands has local peaks of 17 at 1.3 eV and 27 at 2.8 eV. For light polarised across c, the ε₂ of the transitions between bands first reaches 1 at 0.57 eV. A clear window, in which it stays under 1 just above the plasmon, is looked for only where the plasmon lies under 5 eV.", "At 633 nm, depending on the polarisation, it reflects 38% across c and 45% along c, a contrast of 8 points by the unrounded values.", "Between 0.5 and 5 eV, a small sphere of it in water absorbs with its most prominent peak at 0.71 eV, where its cross-section for each volume is 8.9 μm² per μm³ and ε is −4.0 + 6.8i for the polarisation that absorbs most. By 5 eV that cross-section has risen further, to 68. The sphere's plasmon needs ε₁ near −3.5 and a small ε₂.", "From 2.85 eV to 3.16 eV, ε₁ is negative for one polarisation and positive for another, and that is the widest of several such stretches. But to count as hyperbolic it has to be larger in size than ε₂ in both, and no such range is 0.05 eV wide. Within that stretch it comes nearest at 2.90 eV, where ε is 1.7 + 20i across c and −2.9 + 31i along c."]}, "run_times": {"this_property": ["r²SCAN+rVV10 single point with independent-particle optics (5 atoms, 450 k-points, 71 bands, k·p interpolation between the k-points): 62 s on 4 vCPUs (Intel Xeon)."]}}